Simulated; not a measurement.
{"formula": "CsB3H8", "space_group": "Cmcm", "property": "dielectric response", "method": {"name": "r²SCAN perturbation theory, at 0 K", "program": "dft", "known_error": "In our tests against measurements, in r²SCAN, electronic permittivities of main-group and closed-shell compounds were typically 4% too high (65 crystals)."}, "notes": ["Harmonic stretches of bonds to H lie several per cent above the real ones.", "The indices and the reflectance, at normal incidence, hold well below the gap and above the vibrations, and the polarisability is by Clausius and Mossotti's relation. A single permittivity is a mean over directions, and the single index and the reflectance follow from the mean electronic permittivity. The principal indices are listed lowest first, and the birefringence is their spread.", "Tensors have x along a and y in the plane of a and b, and a Born tensor is that of the atom at its site's listed position, with a row for each direction of the field. An element's sites are numbered in the structure's order.", "The listed frequencies are harmonic, at Γ and transverse, with each degenerate set given once. Stability away from Γ wasn't calculated.", "The remaining notes are on the crystal's structure and ground state.", "The crystal's relaxation began in space group Ama2 with 24 atoms in the primitive cell, and ended within 0.03 Å of the higher symmetry of space group Cmcm.", "The gap in r²SCAN is typically 20 to 30% too narrow, by our tests."], "caution": "Some of these results are doubtful; see the notes after them.", "values": {"static_permittivity": null, "electronic_permittivity": 2.5, "ionic_permittivity": null, "refractive_index": 1.58, "principal_refractive_indices": [1.555, 1.583, 1.603], "birefringence": 0.048, "reflectance_below_the_gap": 0.051, "electronic_polarisability_Å3_per_formula_unit": 11.1, "static_permittivity_tensor": null, "electronic_permittivity_tensor": [[2.42, 0, 0], [0, 2.51, 0], [0, 0, 2.57]], "born_charges_e": [{"site": "Cs", "mean": 1.31, "tensor": [[1.34, 0, 0], [0, 1.3, 0], [0, 0, 1.28]]}, {"site": "B1", "mean": 0.66, "tensor": [[0.28, 0, 0], [0, 0.64, 0], [0, 0, 1.07]]}, {"site": "B2", "mean": 0.05, "tensor": [[0.28, 0, 0], [0, 0.1, 0.19], [0, 0.25, -0.22]]}, {"site": "H1", "mean": -0.18, "tensor": [[0.08, 0, 0], [0, -0.28, 0.13], [0, -0.09, -0.36]]}, {"site": "H2", "mean": -0.29, "tensor": [[-0.39, 0.12, 0], [0.21, -0.32, 0], [0, 0, -0.17]]}, {"site": "H3", "mean": -0.28, "tensor": [[-0.39, 0.08, 0.07], [0.12, -0.24, -0.13], [0.14, -0.14, -0.21]]}], "infrared_active_frequencies_cm-1": [80, 91, 110, 134, 204, 452, 581, 588, 733, 745, 820, 848, 916, 1017, 1037, 1187, 1201, 1228, 1255, 1404, 2204, 2232, 2450, 2458, 2505, 2511, 2555], "permittivity_that_each_adds": null, "other_optical_frequencies_cm-1": [28, 33, 47, 87, 106, 114, 144, 147, 160, 218, 219, 242, 455, 582, 605, 739, 745, 820, 820, 824, 847, 916, 980, 981, 1025, 1037, 1121, 1124, 1193, 1202, 1229, 1258, 1404, 2205, 2231, 2458, 2462, 2500, 2507, 2509, 2511, 2554], "highest_polar_longitudinal_frequency_cm-1": 2567}, "structure": {"cell": {"a": 7.37, "b": 8.6, "c": 8.83}, "sites": [["Cs", "4c", 0, 0.1777, 0.25], ["B", "4c", 0, 0.6008, 0.25], ["B", "8f", 0, 0.2217, 0.6479], ["H", "8f", 0, 0.3552, 0.5888], ["H", "8g", 0.1366, 0.5244, 0.25], ["H", "16h", 0.1385, 0.1639, 0.6013]], "relaxed_in": "r²SCAN", "starting_structure": "a measured one from the Crystallography Open Database"}, "ground_state": {"method": "r²SCAN", "program": "dft", "energy_above_hull_meV_per_atom": 41, "magnetic_order": "none"}, "notes_on_the_results": {"notes": ["The static permittivity is too unsure to count as a result. It rests on a polar vibration so soft, at 80 cm⁻¹, that a small error in the forces would change it by more than a fifth. As calculated, the static permittivity would be 5.70 along a, 4.17 along b and 4.72 along c, with a mean of 4.86. The polar vibrations' mean frequency, weighted by what each adds and taken over inverse squares, is only roughly 95 cm⁻¹.", "The lowest optical vibration's kinetic energy is 91% Cs, and the highest one's 89% H and 11% B.", "The structure's symmetry forbids piezoelectricity."]}, "run_times": {"this_property": ["r²SCAN DFPT Γ-point phonons, permittivity and Born charges with their ground state (24 atoms, 32 k-points, further k-points of its own for the field's response): 21 s on 16 vCPUs (AMD EPYC)."]}}